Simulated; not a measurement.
{"formula": "CsPaCl5", "space_group": "C2/c", "property": "effective masses", "method": {"name": "r²SCAN+rVV10 without spin–orbit coupling or phonons, as the bare bands' conductivity masses, averaged over each edge's carriers at 300 K", "program": "The DFT code and BoltzTraP2 26.3.1"}, "notes": ["A carrier's mass is the harmonic mean over directions.", "The distance to the next band is the least at one k-point, among the states within 0.1 eV of the edge.", "The moments are held in their order, which a real crystal may have lost at 300 K. Another order, even of nearly the same energy, can halve or double a heavy mass.", "Values are capped at 50 mₑ. A heavier mass is only rough, and the interpolation's noise can make it far too light.", "In reality an actinide's 5f bands are much changed by spin–orbit coupling and by correlation, which are left out, so the figures for any edge that is made of them are only a rough guide.", "Coordinates of k are in the reciprocal axes of the conventional cell.", "The remaining notes are on the crystal's structure and ground state.", "Few compounds of Pa have been made, so a missing competing phase is likelier than usual.", "A partly filled 5f shell has several states in r²SCAN, and a calculation can end in one that is up to 0.1 eV per atom above the lowest, with another gap and another ranking of the magnetic orders.", "r²SCAN puts the filled 5f levels of protactinium too high and the empty ones too low, so the real gap may be much wider than r²SCAN's, as it was by 1.5 to 2 eV in our tests of three dioxides.", "With spin–orbit coupling a gap in r²SCAN+rVV10 is usually too narrow, so it needn't be nearer the real one than the gap without.", "r²SCAN+rVV10 can choose the wrong magnetic order, or give one to a crystal that really has none."], "caution": "Some of these results are doubtful; see the notes after them.", "structure": {"cell": {"a": 12.01, "b": 7.523, "c": 11.185, "beta": 115.84}, "sites": [["Cs", "4e", 0, 0.503, 0.25], ["Pa", "4a", 0, 0, 0], ["Cl", "4e", 0, 0.0191, 0.25], ["Cl", "8f", 0.1376, 0.2839, 0.0576], ["Cl", "8f", 0.1865, 0.213, 0.6059]], "relaxed_in": "r²SCAN+rVV10", "starting_structure": "a calculated one from the Alexandria database"}, "values": {"electron_mass_mₑ": 24, "electron_masses_by_direction_mₑ": {"along c": 8.8, "along b": "over 50", "normal to the bc plane": "over 50"}, "electron_density_of_states_mass_mₑ": 14, "effective_density_of_conduction_states_at_300_K_per_cm3": 1.4e+21, "conduction_bottom_at": "zone-boundary point k = (1, 0, −0.5)", "distance_to_the_next_conduction_band_of_its_spin_eV": 0.09, "hole_mass_mₑ": "over 50", "hole_masses_by_direction_mₑ": {"along a": "over 50", "along b": "over 50", "normal to the ab plane": "over 50"}, "hole_density_of_states_mass_mₑ": 29, "effective_density_of_valence_states_at_300_K_per_cm3": 3.9e+21, "valence_top_at": "zone-boundary point k = (0.5, 0.5, 0)", "distance_to_the_next_valence_band_of_its_spin_eV": 2.82}, "ground_state": {"method": "r²SCAN+rVV10", "program": "dft", "energy_above_hull_meV_per_atom": 69, "magnetic_order": "antiferromagnetic", "kind_of_order_is_decided_in_this_method": false}, "notes_on_the_results": {"notes": ["Electrons, whose edge lies at the zone-boundary point k = (1, 0, −0.5): 8.76 mₑ along c, 110 along b and 240 normal to the bc plane, with a harmonic mean of 23.6. Their density-of-states mass, with all bands and valleys, is 14.3 mₑ. At the edge's own wavevector, the next band of its spin lies 0.24 eV higher. Among the states within 0.1 eV of the edge, that vertical distance falls to about 0.09 eV.", "The valence band comes within 0.02 eV of its top at the zone-boundary point k = (1, 0, −0.5) too.", "Holes, whose edge lies at the zone-boundary point k = (0.5, 0.5, 0): 5100 mₑ along a, 6800 along b and 75000 normal to the ab plane, with a harmonic mean of 8400. Their band comes within 0.02 eV of that edge at the zone-boundary point k = (1, 0, −0.5), where the gap counts as direct. Their density-of-states mass, with all bands and valleys, is 28.9 mₑ. At the edge's own wavevector, the next band of its spin lies 2.89 eV lower. Among the states within 0.1 eV of the edge, that vertical distance falls to about 2.82 eV.", "The gap of these bands, 1.14 eV, is well under HSE06's, 3.29, so their edges may be other states than the real ones, or have other shapes.", "The remaining notes are on the crystal's structure and ground state.", "The crystal's relaxation moved far from the starting structure.", "The ground state's moments on protactinium are the spins alone, without the orbital moments that spin–orbit coupling brings. The real moments on protactinium, and their order, may be quite different, or they may vanish.", "The magnetic order is undecided, since the lowest states are too close to rank with confidence.", "The gap depends on the order: in r²SCAN+rVV10 and on the same k-points, another state, with a net moment of 1.0 μB per formula unit, has a gap that is 0.14 eV narrower."], "on_the_method": {"known_error": "We have no test on magnets or on bands as narrow as its electrons' and holes', whose masses depend strongly on the functional, and whose real carriers often hop as small polarons."}}, "run_times": {"this_property": ["r²SCAN+rVV10 single point with band energies, 4 runs (14 atoms, 84 k-points, spin-polarised): from 29 s (bands at 62 k-points) to 1.7 min (bands at 310 k-points) on 16 vCPUs, summing to 5.3 min.", "BoltzTraP2, band interpolation and Boltzmann transport (14 atoms, 12 bands, 332 irreducible k-points): 4 s on 4 vCPUs (AMD EPYC).", "Together these used 85 vCPU-minutes."]}}